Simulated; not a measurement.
{"formula": "Ni12SiB5", "space_group": "Immm", "property": "Bader charges", "method": {"name": "r²SCAN, with Bader's analysis of the density", "program": "our DFT code", "known_error": "In our tests on over 100 crystals, our DFT code's and VASP's mean charges of an element differed by 0.01 e in the median, and by about 0.3 e at most, in perchlorates, where our DFT code's match a calculation with all the electrons."}, "notes": ["Sites are numbered by element in the order of the structure's list, and are given only where an element's atoms differ by 0.05 e or more.", "A Bader charge is not an oxidation state: in a salt it's usually smaller, and in an alloy it also counts how the atoms share the space.", "Our own script averages the atoms' charges, and gives any maximum of the density on a bond between two like atoms of a non-metal or metalloid to those atoms.", "Electrons between the atoms, as in an electride, count as an atom's unless the density has a maximum there."], "values": {"mean_charges_e": {"Ni": 0.06, "Si": 0.26, "B": -0.19}, "charges_of_unlike_sites_e": {"Ni1": 0.0, "Ni2": 0.04, "Ni3": 0.13, "B1": -0.12, "B2": -0.17, "B3": -0.24}, "mean_basin_volumes_Å3": {"Ni": 9.8, "Si": 10.8, "B": 6.8}}, "structure": {"cell": {"a": 6.59, "b": 6.627, "c": 7.443}, "sites": [["Ni", "8l", 0, 0.1849, 0.2684], ["Ni", "8m", 0.3119, 0, 0.1719], ["Ni", "8n", 0.2132, 0.3151, 0], ["Si", "2a", 0, 0, 0], ["B", "2c", 0.5, 0.5, 0], ["B", "4h", 0, 0.3422, 0.5], ["B", "4j", 0.5, 0, 0.3796]], "relaxed_in": "r²SCAN", "starting_structure": "a calculated one from the Alexandria database"}, "ground_state": {"method": "r²SCAN", "program": "our DFT code", "energy_above_hull_meV_per_atom": 31, "magnetic_order": "none"}, "run_times": {"this_property": ["Our DFT code, r²SCAN single point with Bader charges (18 atoms, 576 k-points): 35 s on 16 vCPUs (AMD EPYC)."]}}